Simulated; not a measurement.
{"formula": "Pt9Zn2Sn", "space_group": "P4/mmm", "property": "optical response and colour of a metal", "method": {"name": "r²SCAN", "program": "dft", "known_error": "In our tests on 21 metals, its reflectance near 633 nm missed the measured one by 4 percentage points in the median, but by 19 to 28 in copper, TiN and AuAl₂, and in an earlier test by 38 in VN."}, "notes": ["The spectrum is that of independent particles, without local fields or spin–orbit coupling. The free electrons' damping isn't calculated, but taken as 0.1 eV. The transitions between bands are smeared by 0.1 eV, and their lifetimes, which would smooth peaks and dips, are left out.", "A reflectance is a flat surface's at normal incidence, and the colour is that of its mirror reflection in daylight. They and ε are means over polarisations. The film is free-standing and has that mean ε, and the sunlight is AM1.5G. The sphere is far smaller than the wavelength, and a value for a range is a mean over photon energy.", "The lowest plasmon is taken as the first energy at which ε₁ rises through zero with an ε₂ under 2, or under 5 if that zero is sharp. The strongest peak of energy loss can lie far higher. Over 8 eV ε₁ often grazes zero, so the plasmon can be many eV wide, and another zero could have counted. Its energy hasn't been tested against measurement."], "values": {"unscreened_plasma_energy_of_free_electrons_eV": 4.49, "least_unscreened_plasma_energy_over_polarisations_eV": 3.69, "polarisation_of_plasmon_and_onset": "across c", "lowest_plasmon_eV": 21.36, "interband_onset_eV": null, "reflectance_percent": {"450 nm": 62, "550 nm": 67, "633 nm": 63, "650 nm": 62}, "permittivity_at_633_nm": {"ε1": 3.1, "ε2": 39}, "interband_ε2": {"0.5 eV": 64, "0.75 eV": 32, "1 eV": 28, "1.25 eV": 25, "1.5 eV": 29, "2 eV": 40, "3 eV": 14, "5 eV": 6.8}, "colour_CIELAB": {"L*": 85, "a*": -4, "b*": 4, "C*": 5}, "sunlight_absorbed_by_an_opaque_piece_percent": 37, "daylight_through_a_10_nm_film_percent": 12, "width_of_hyperbolic_range_eV": 0.0, "absorption_of_a_small_sphere_in_water_um2_per_um3": {"400 to 700 nm": 11, "700 to 1350 nm": 4.3}, "mean_interband_ε2_from_800_to_2500_nm": 32}, "structure": {"cell": {"a": 3.936, "c": 11.837}, "sites": [["Pt", "1a", 0, 0, 0], ["Pt", "2e", 0, 0.5, 0.5], ["Pt", "2g", 0, 0, 0.3374], ["Pt", "4i", 0, 0.5, 0.1754], ["Zn", "2h", 0.5, 0.5, 0.3389], ["Sn", "1c", 0.5, 0.5, 0]], "relaxed_in": "r²SCAN", "starting_structure": "a calculated one from the Alexandria database"}, "ground_state": {"method": "r²SCAN", "program": "dft", "energy_above_hull_meV_per_atom": 6, "magnetic_order": "none"}, "notes_on_the_results": {"notes": ["The free electrons' plasma energy is 4.49 eV (4.8 across c and 3.7 along c). The plasmon is given for light polarised across c, where the crystal conducts best. That polarisation's ε₁ first rises through zero at 1.15 eV, but with an ε₂ of 27 that is too damped to count as a plasmon. The lowest zero that is sharp, or has little loss, is the plasmon at 21.36 eV.", "Up to 8 eV, the mean ε₂ of the transitions between bands has a local peak of 40 at 2.0 eV. For light polarised across c, the ε₂ of the transitions between bands is already over 1 at 0.3 eV, the lowest energy that is looked at, so no onset is given. A clear window, in which it stays under 1 just above the plasmon, is looked for only where the plasmon lies under 5 eV.", "The absorption of a small sphere of it in water has no strong, clear peak between 0.5 and 5 eV, but rises to 68 μm² per μm³ by 5 eV. The sphere's plasmon needs ε₁ near −3.5 and a small ε₂.", "From 6.91 eV to 7.27 eV, ε₁ is negative for one polarisation and positive for another, and that is the widest of several such stretches. But to count as hyperbolic it has to be larger in size than ε₂ in both, and no such range is 0.05 eV wide. Within that stretch it comes nearest at 6.98 eV, where ε is 0.23 + 5.9i across c and −0.26 + 6.1i along c."]}, "run_times": {"this_property": ["r²SCAN single point with independent-particle optics (12 atoms, 324 k-points, 162-point k-mesh for the optics, 203 bands, k·p interpolation between the k-points): 3.3 min on 4 vCPUs (AMD EPYC)."]}}